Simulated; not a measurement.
{"formula": "LaZnSbO", "space_group": "R-3m", "property": "band gap under pressure", "method": {"name": "r²SCAN, from cells of slightly less and more volume with the shape and atoms relaxed, at 0 K", "program": "dft", "known_error": "In our tests of r²SCAN on nine mostly stiff crystals without moments, the gap's dE/d ln V was on average 1.0 eV from the measured one and its dE/dP 7 meV per GPa, though a soft crystal's error per GPa can be many times that."}, "notes": ["The slopes leave out spin–orbit coupling, which can change them.", "The remaining notes are on the crystal's structure and ground state.", "With spin–orbit coupling a gap in r²SCAN is usually too narrow, so it needn't be nearer the real one than the gap without."], "caution": "Some of these results are doubtful; see the notes after them.", "values": {"gap_slope_with_pressure_meV_per_GPa": -3.7, "gap_slope_with_log_volume_eV": 0.26, "least_direct_gap_slope_with_log_volume_eV": 0.02, "hydrostatic_bulk_modulus_GPa": 71.3}, "structure": {"cell": {"a": 4.271, "c": 33.594}, "sites": [["La", "6c", 0, 0, 0.1233], ["Zn", "6c", 0, 0, 0.3051], ["Sb", "6c", 0, 0, 0.388], ["O", "6c", 0, 0, 0.1921]], "relaxed_in": "r²SCAN", "starting_structure": "a guess, made by putting other elements into a structure that a learned potential had relaxed, and scaling its cell"}, "ground_state": {"method": "r²SCAN", "program": "dft", "energy_above_hull_meV_per_atom": 79, "band_gap_eV": 0.5, "band_gap_with_spin_orbit_eV": 0.31, "magnetic_order": "none"}, "notes_on_the_results": {"notes": ["With 2% less and more volume (steps of 0.02 in ln V), and the shape and atoms relaxed, the pressure changes by +1.50 and −1.35 GPa, which is a bulk modulus of 71.3 GPa. Each 1% of volume changes a by 0.35% and c by 0.30%.", "The r²SCAN gap changes by −6 meV when squeezed and by +5 meV when stretched, so dE/d ln V is 0.26 eV and dE/dP is −3.7 meV per GPa.", "The least direct gap changes by −1 meV when squeezed and by 0 meV when stretched, so its dE/d ln V is 0.02 eV and its dE/dP is −0.3 meV per GPa.", "A slope of under 1 eV in the volume is within the method's error, so even its sign is unsure.", "The remaining notes are on the crystal's structure and ground state.", "The crystal lies 79 meV per atom above another structure of this formula, one from the Materials Project in space group P4/nmm.", "In r²SCAN, a gap as narrow as this crystal's is often half the real one, or less."]}, "run_times": {"this_property": ["r²SCAN relaxation in a fixed cell, 5 runs (8 atoms, 338 k-points): from 7 s (3 steps) to 16 s (4 steps) on 16 vCPUs, summing to 49 s.", "r²SCAN single point with band energies, 3 runs (8 atoms, bands at 22 k-points): from 7 s to 8 s (both of those: 169 k-points) on 4 vCPUs (AMD EPYC), summing to 22 s.", "Together these used 15 vCPU-minutes."]}}